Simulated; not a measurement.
{"formula": "ZrPd3", "space_group": "P6_3/mmc", "property": "the formation energy and the cohesive energy", "method": {"name": "the RPA on formation and cohesion, starting from the crystal as relaxed in r²SCAN", "program": "VASP 6.6.1", "as_run": ["VASP calculated the energy by the RPA, with exact exchange, on r²SCAN's orbitals, for the structure that r²SCAN relaxed, and moved no atom."], "by_quantity": ["formation energy: RPA; from hcp Zr", "cohesive energy: RPA"], "in_general": "Exact exchange plus correlation in the random-phase approximation (RPA), on r²SCAN's orbitals, for the relaxed crystal, its elements and most free atoms, without vibrations. It takes metals and magnets. In our tests it missed 41 measured formation enthalpies by 0.05 eV per atom on average, and r²SCAN by 0.07. Twelve light insulators' cohesive energies were 0.1 to 0.4 eV per atom below the measurements in Goldzak et al. (2022). VASP gives the exchange and correlation energies. In a second check, our DFT code repeats them for the crystal and most elements, but no free atom. Our own scripts combine and extrapolate runs with several cutoffs, k-meshes, boxes and frozen cores.", "caveats": ["The error is judged from the changes with the k-mesh and from tests against a second program. The cohesive energy's error also has an allowance for the free atoms, which is largest, and partly a guess, for an open d shell. Both errors leave out the RPA's own error.", "The RPA's orbitals, r²SCAN's and not PBEsol's, were chosen here partly because they matched measured energies and volumes slightly better, in tests that may have included this crystal."]}, "notes": ["VASP calculated the energy by the RPA, with exact exchange, on r²SCAN's orbitals, for the structure that r²SCAN relaxed, and moved no atom.", "The error is judged from the changes with the k-mesh and from tests against a second program. The cohesive energy's error also has an allowance for the free atoms, which is largest, and partly a guess, for an open d shell. Both errors leave out the RPA's own error. Between two forms of one formula the elements cancel, which usually leaves an error of 0.01 to 0.025 eV per atom. The calculations went as far as 32 k-points for ZrPd₃, with reduced cutoffs on the finest mesh."], "structure": {"cell": {"a": 5.643, "c": 9.282}, "sites": [["Zr", "2a", 0, 0, 0], ["Zr", "2c", "1/3", "2/3", 0.25], ["Pd", "6g", 0.5, 0, 0], ["Pd", "6h", 0.8304, 0.6608, 0.25]], "relaxed_in": "r²SCAN", "starting_structure": "a measured one from the Crystallography Open Database"}, "values": {"formation_energy_by_the_RPA_in_eV_per_atom": "-0.89 (from hcp Zr)", "cohesive_energy_by_the_RPA_in_eV_per_atom": 5.05}, "notes_on_the_results": {"notes": ["Formation energy by the RPA: −0.89 ± 0.03 eV per atom, from hcp Zr (space group P6_3/mmc) and fcc Pd (space group Fm-3m), whose energies were found beforehand. Solid Zr and Pd are as r²SCAN+rVV10 relaxed them.", "r²SCAN itself gives a formation energy of −0.847 eV per atom, from ω-Zr (space group P6/mmm, lower in r²SCAN than its usual form). From the RPA's forms of the elements, without the false moments that it gives metallic Pd, it would give about −0.86.", "Cohesive energy by the RPA: 5.05 ± 0.11 eV per atom, from free atoms, without zero-point motion. For comparison, it gives 5.9 ± 0.3 for hcp Zr and 3.57 for fcc Pd, in eV per atom.", "r²SCAN itself gives a cohesive energy of 5.34 eV per atom. On the same structure as the RPA, exact exchange alone gives 1.0 eV per atom."], "on_the_method": {"uncertainty_of_the_calculation": {"formation energy": "0.03 eV per atom", "cohesive energy": "0.11 eV per atom"}}}, "run_times": {"this_calculation": ["Choice of k-meshes: 1 s on 4 vCPUs (AMD EPYC).", "VASP, r²SCAN ground state (16 atoms, 864 k-points): 14 min on 16 vCPUs (AMD EPYC).", "VASP, RPA@r²SCAN total energy with its ground state (16 atoms, 4 k-points, 460 eV cutoff, all bands, 307 eV response cutoff): 1.9 h on 32 vCPUs (AMD EPYC).", "VASP, RPA@r²SCAN total energy at reduced cutoffs with its ground state (16 atoms, 4 k-points, 380 eV cutoff, bands to 220 eV, 150 eV response cutoff): 12 min on 16 vCPUs (Intel Xeon).", "VASP, RPA@r²SCAN total energy at reduced cutoffs with its ground state, 2 runs (16 atoms, 380 eV cutoff, bands to 220 eV, 150 eV response cutoff): 86 min (18 k-points) and 2.0 h (32 k-points) on 32 vCPUs.", "Together these used 177 vCPU-hours."]}}